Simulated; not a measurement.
{"formula": "CuInTeS", "space_group": "I2_12_12_1", "property": "electric field gradients and quadrupole couplings", "method": {"name": "r²SCAN+rVV10", "program": "dft", "known_error": "In our tests on 74 crystals, 83 quadrupole couplings of various elements lay typically 10% from the measured ones, and within 25% four times in five, though small ones can be far off."}, "notes": ["The gradients are for atoms at rest. Vzz is the tensor's principal value of largest size. A coupling is the size of eQVzz/h, for the isotope's tabulated quadrupole moment Q (Stone, IAEA, INDC(NDS)-0833, 2021).", "Spin–orbit coupling is left out, which can move the gradients at and beside In and Te. In our tests it moved some heavy elements' by next to nothing, and Bi's in Bi₂Se₃ by over half.", "The remaining notes are on the crystal's structure and ground state.", "The ground state's two gaps alone don't show whether spin–orbit coupling has inverted the bands.", "r²SCAN+rVV10 puts Cu's and Ag's filled d levels too high, so such a compound's gap is typically 0.6 to 1.1 eV too narrow, and can close."], "structure": {"cell": {"a": 5.834, "b": 5.889, "c": 11.711}, "sites": [["Cu", "4c", 0, 0.25, 0.1512], ["In", "4c", 0, 0.25, 0.6344], ["Te", "4b", 0.25, 0.4557, 0], ["S", "4a", 0.2295, 0, 0.25]], "relaxed_in": "r²SCAN+rVV10", "starting_structure": "a calculated one, made by putting other elements into a structure from the Materials Project or the Crystallography Open Database and relaxing it with the learned potential PET-OMat"}, "values": {"sites": {"Cu": {"Vzz_1e21_V_per_m2": -2.2, "asymmetry": 0.65, "Vzz_axis": "at 30° to its shortest bond (to S)", "isotope": "63Cu", "quadrupole_coupling_size_MHz": 11.7, "highest_NQR_line_MHz": 6.25}, "In": {"Vzz_1e21_V_per_m2": -3.59, "asymmetry": 0.17, "isotope": "115In", "quadrupole_coupling_size_MHz": 67.0, "highest_NQR_line_MHz": 11.1}, "Te": {"Vzz_1e21_V_per_m2": -26.7, "asymmetry": 0.72}, "S": {"Vzz_1e21_V_per_m2": -6.94, "asymmetry": 0.37, "isotope": "33S", "quadrupole_coupling_size_MHz": 11.6, "highest_NQR_line_MHz": 5.96}}}, "ground_state": {"method": "r²SCAN+rVV10", "program": "dft", "energy_above_hull_meV_per_atom": 47, "magnetic_order": "none"}, "notes_on_the_results": {"notes": ["By Löwdin's projections, Cu's d orbitals hold 9.82 electrons, and dxy + dx²−y² − (dxz + dyz)/2 − dz² is +0.02, with z along the axis of Vzz. These counts move charge from anions to cations, so they compare only between sites with like neighbours, and to about 0.03 electron. A positive imbalance makes Vzz more positive, but uneven p orbitals, which aren't counted, often outweigh it."]}, "run_times": {"this_property": ["r²SCAN+rVV10 single point with electric field gradients (8 atoms, 200 k-points): 30 s on 4 vCPUs (AMD EPYC).", "r²SCAN+rVV10 single point (8 atoms, 200 k-points): 36 s on 4 vCPUs (AMD EPYC).", "Together these used 4.4 vCPU-minutes."]}}